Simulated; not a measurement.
{"formula": "CrFe3Ni12", "space_group": "P4/mmm", "property": "electric field gradients and quadrupole couplings", "method": {"name": "r²SCAN", "program": "our DFT code", "known_error": "In our tests on 74 crystals, none a known magnet or with a U, 83 quadrupole couplings lay typically 10% from the measured ones, but small ones can be far off, and in four salts with nearly degenerate d orbitals Fe's Mössbauer splittings were mostly 1.6 to 3 times too large."}, "notes": ["The gradients are for atoms at rest. Vzz is the tensor's principal value of largest size. A coupling is the size of eQVzz/h, for the isotope's tabulated quadrupole moment Q (Stone, IAEA, INDC(NDS)-0833, 2021). A site's number counts its element's sites in the structure's order.", "The gradients are those of the magnetic state, whose order, uneven filling of the orbitals or slight distortion can give a site a gradient or an asymmetry that the structure's symmetry forbids. Where it makes a site's atoms differ, the largest is given. An NQR line leaves out the hyperfine field of that order, which would split it.", "The remaining notes are on the crystal's structure and ground state.", "r²SCAN puts the magnetic metals Cr, Fe and Co too low in energy beside many of their compounds, so one that has been made can seem unstable, most of all where that element is among its competing phases.", "r²SCAN can give a metal moments that are too large, or that the real one lacks, and can choose the wrong order."], "caution": "Some of these results are doubtful; see the notes after them.", "structure": {"cell": {"a": 3.524, "c": 14.078}, "sites": [["Cr", "1a", 0, 0, 0], ["Fe", "1b", 0, 0, 0.5], ["Fe", "2g", 0, 0, 0.2505], ["Ni", "1c", 0.5, 0.5, 0], ["Ni", "1d", 0.5, 0.5, 0.5], ["Ni", "2h", 0.5, 0.5, 0.252], ["Ni", "4i", 0, 0.5, 0.1283], ["Ni", "4i", 0, 0.5, 0.3758]], "relaxed_in": "r²SCAN", "starting_structure": "a calculated one from the Alexandria database"}, "values": {"sites": {"Cr": {"Vzz_1e21_V_per_m2": -0.69, "asymmetry": 0.0, "Vzz_axis": "along c", "isotope": "53Cr", "quadrupole_coupling_size_MHz": 2.52, "highest_NQR_line_MHz": 1.26}, "Fe1": {"Vzz_1e21_V_per_m2": -0.01}, "Fe2": {"Vzz_1e21_V_per_m2": 0.01}, "Ni1": {"Vzz_1e21_V_per_m2": 0.38, "asymmetry": 0.0, "isotope": "61Ni", "quadrupole_coupling_size_MHz": 1.47, "highest_NQR_line_MHz": 0.735}, "Ni2": {"Vzz_1e21_V_per_m2": 0.81, "asymmetry": 0.0, "isotope": "61Ni", "quadrupole_coupling_size_MHz": 3.17, "highest_NQR_line_MHz": 1.58}, "Ni3": {"Vzz_1e21_V_per_m2": 0.96, "asymmetry": 0.0, "isotope": "61Ni", "quadrupole_coupling_size_MHz": 3.74, "highest_NQR_line_MHz": 1.87}, "Ni4": {"Vzz_1e21_V_per_m2": 1.09, "asymmetry": 0.2, "isotope": "61Ni", "quadrupole_coupling_size_MHz": 4.28, "highest_NQR_line_MHz": 2.15}, "Ni5": {"Vzz_1e21_V_per_m2": 0.91, "asymmetry": 0.26, "isotope": "61Ni", "quadrupole_coupling_size_MHz": 3.56, "highest_NQR_line_MHz": 1.8}}}, "ground_state": {"method": "r²SCAN", "program": "our DFT code", "energy_above_hull_meV_per_atom": 7, "magnetic_order": "ferromagnetic"}, "notes_on_the_results": {"notes": ["By Löwdin's projections, Cr's d orbitals hold 5.22 electrons, and dxy + dx²−y² − (dxz + dyz)/2 − dz² is −0.04, with z along the axis of Vzz. These counts move charge from anions to cations, so they compare only between sites with like neighbours, and to about 0.03 electron. A positive imbalance makes Vzz more positive, but uneven p orbitals, which aren't counted, often outweigh it.", "The gradient at Ni1, Ni2, Ni3, Ni4 and Ni5 is less sure than the known error says. In our repeats of gradients over 0.3 × 10²¹ V/m² that passed our other checks, our DFT code's and VASP's sizes differed by over a quarter at 17 of 48 sites of Ni and 12 of 44 of Ir, against 4% of all others.", "At Fe1, Fe2, Ni1, Ni2, Ni3, Ni4 and Ni5, a coarser mesh of k-points may change the gradient by up to a quarter, or by 0.04 × 10²¹ V/m² where it is small.", "At Fe1 the asymmetry comes out as 0.00. Only Vzz is given as a value, and it shows only that the gradient is near zero, since in a metal so small a one may be mostly the k-mesh's noise.", "At Fe2 the asymmetry comes out as 0.00. Only Vzz is given as a value, and it shows only that the gradient is near zero, since in a metal so small a one may be mostly the k-mesh's noise."]}, "run_times": {"this_property": ["Our DFT code, r²SCAN single point with electric field gradients, 2 runs (16 atoms, spin-polarised): 72 s (512 k-points) and 1.9 min (1,014 k-points) on 16 vCPUs (Intel Xeon).", "Our DFT code, r²SCAN single point (16 atoms, 1,176 k-points, spin-polarised): 3.9 min on 16 vCPUs (Intel Xeon).", "Together these used 1.9 vCPU-hours."]}}